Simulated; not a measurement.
{"material": "amorphous Cu₅₉B₂₁Pd₁₃Zr₇", "family": "amorphous metals", "design": {"base": "Cu", "second": "Zr", "second_percent": 7, "third": "Pd", "third_percent": 13, "fourth": "B", "fourth_percent": 21}, "nominal_atomic_percent": {"B": 21.0, "Cu": 59.0, "Pd": 13.0, "Zr": 7.0}, "method": "The learned potential PET-MAD-S 1.6 cooled 6 melts of about 100 atoms (starting temperature 2800 to 3300 K) at 77 to 90 K/ps, with its pressure corrected to DFT's, to 45% of their starting temperature, and then to 300 K in a few ps. r²SCAN then relaxed each glass's atoms and volume at 0 K. So fast a quench leaves more disorder than a real glass has, and the composition may really crystallise or unmix. VASP then calculated the cells in r²SCAN at one k-point, without spin. A cell counts as relaxed if no force is over 0.15 eV/Å. For the moduli, our DFT code relaxed the atoms of each cell further, to a tolerance of 0.01 eV/Å, in r²SCAN at one k-point, at VASP's volume and with spin treated as in VASP. In the cells that gave moduli, atoms moved by up to 0.56 Å, so some of the moduli are of a slightly different structure from the other values'. Our DFT code then relaxed the atoms again under each of six strains, at ±1%. A cell gives no moduli if an atom then moves by over 0.15 Å. The cells that stay elastic may be stiffer than the others. A standard error from two or three cells can be far too small. One k-point is coarse for a metal, so a finer mesh could move the moduli either way. The moduli are Voigt's averages, an upper bound. Neighbours are counted within the mean of their solid-angle shells (but within 0.4 Å of the sum of their covalent radii for a pair of B or P with B, Si, P or Ge), and their means are over the atoms. The mean bond length averages each kind of bond's median. In the list of neighbours alone, the pairs of Zr with any metal are instead counted up to the first minimum in each pair's radial distribution function, pooled over our metallic glasses: 3.82 Å for Cu–Zr, 3.98 Å for Pd–Zr and 4.18 Å for Zr–Zr. Those minima are broad, and cutoffs that were 0.1 Å shorter would lower the count around Zr by 2%. The longest of those pairs needn't touch. The solid-angle shells leave out a large atom's furthest neighbours, so the mean coordination number is under this list's average of 12.1, and the mean bond length is shorter than it would be over this list's pairs. Counts up to those minima weren't in the check against measurements. The formation energy is from the elements' crystals and molecules, whose runs had their own cutoff and k-meshes, with no correction.", "check_against_measurements": {"summary": "Against measurements on amorphous metals, this method's mean error, and its root-mean-square error in a change, were: density 3% high and 9% (31 cases); Young's modulus 9% low and 17% (58 cases, and 2 with no value). Over amorphous materials of all sorts, they were 1% high and 2% for 50 bond lengths, and 1% high and 13% for 53 coordination numbers. No formation energy or thermal conductivity was compared. Magnetisations were compared almost only for alloys rich in Fe, Co and Ni. The spins start parallel, so a dilute alloy can keep a moment here and really be no ferromagnet, as Co₄₅Y₅₅ did, with 0.12 T. Moduli for which DFT relaxed the atoms under strain, as here, weren't compared with measurements. In those that were, a learned potential proposed how the atoms shift, which relaxes them less fully, and so gives stiffer values. So this record's method is probably further below measured moduli, on average, than that comparison shows.", "properties": {"density": {"bar": "missed, with an error in a change of 9%, against a bar of 5.5% and 80% for predicting no change", "least_change_taken_as_resolved": "10%"}, "Young's modulus": {"bar": "unchecked", "least_change_taken_as_resolved": "22%"}}}, "density_g_per_cm3": {"mean": 8.454, "standard_error": 0.009, "cells": 6}, "youngs_modulus_gpa": {"mean": 99.291, "standard_error": 6.868, "cells": 3}, "mean_coordination": {"mean": 11.707, "standard_error": 0.035, "cells": 6}, "mean_bond_length_angstrom": {"mean": 2.528, "standard_error": 0.003, "cells": 6}, "formation_energy_ev_per_atom": {"mean": -0.013, "standard_error": 0.004, "cells": 6}, "reuss_lower_bound_on_youngs_modulus_gpa": 88.566, "neighbours": {"B": {"B": {"number": 0.952, "median_distance_angstrom": 1.701}, "Cu": {"number": 5.341, "median_distance_angstrom": 2.195}, "Pd": {"number": 1.341, "median_distance_angstrom": 2.254}, "Zr": {"number": 1.302, "median_distance_angstrom": 2.574}}, "Cu": {"B": {"number": 1.901, "median_distance_angstrom": 2.195}, "Cu": {"number": 7.61, "median_distance_angstrom": 2.556}, "Pd": {"number": 1.65, "median_distance_angstrom": 2.682}, "Zr": {"number": 1.155, "median_distance_angstrom": 2.961}}, "Pd": {"B": {"number": 2.167, "median_distance_angstrom": 2.254}, "Cu": {"number": 7.487, "median_distance_angstrom": 2.682}, "Pd": {"number": 1.436, "median_distance_angstrom": 2.82}, "Zr": {"number": 1.91, "median_distance_angstrom": 2.937}}, "Zr": {"B": {"number": 3.905, "median_distance_angstrom": 2.574}, "Cu": {"number": 9.738, "median_distance_angstrom": 2.961}, "Pd": {"number": 3.548, "median_distance_angstrom": 2.937}, "Zr": {"number": 1.19, "median_distance_angstrom": 3.477}}}, "notes_on_the_results": {"remarks": ["Cell 1 gave no elastic constants. An atom moved by over 0.15 Å under a strain of 1%, which doesn't count as elastic.", "Cell 2 gave no elastic constants. An atom moved by over 0.15 Å under a strain of 1%, which doesn't count as elastic.", "Cell 6 gave no elastic constants. An atom moved by over 0.15 Å under a strain of 1%, which doesn't count as elastic."]}, "run_times": ["tight r²SCAN relaxation in our DFT code, 6 runs (100 atoms): 21 to 67 s each on 16 vCPUs (AMD EPYC, Intel Xeon).", "r²SCAN relaxations in our DFT code at a strain of each sign, 25 runs (100 atoms): 46 to 192 s each on 16 vCPUs (AMD EPYC, Intel Xeon)."]}